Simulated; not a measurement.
{"formula": "SrAu2Sb", "space_group": "Cmcm", "property": "relaxed structure and formation energy", "method": {"name": "r²SCAN", "program": "dft", "known_error": "On compounds other than oxides and halides in our tests, it missed measured formation enthalpies by 0.06 eV per atom and volumes by 1.6% on average. Its competing phases and elements may have used any of our builds. Put on one zero, their energies agreed within 0.13 meV per atom in nine of ten, but about one magnetic run in fifty ended in another state."}, "notes": ["A learned potential took the relaxation's first steps, and DFT finished it. No distortion of lower symmetry was looked for, except any that an order of spins or orbitals brings, so the crystal may be unstable against one.", "The values with spin–orbit coupling rest on a further run, with no atom moved. All the others leave it out.", "The hull is built from a list of measured and predicted phases of these elements, in the same method. Most of those were relaxed by a learned potential and then loosely by DFT, which in a few left the potential's cell as it was.", "In our tests the cohesive energies of 22 transition metals missed by 0.4 eV per atom on average, and a compound carries its elements' errors in proportion.", "The states at the Fermi level are averaged over about 0.1 eV.", "The formation energy is relative to fcc Sr (ferromagnetic in r²SCAN, unlike the real metal; the moments lower that metal by about 8 meV per Sr atom), fcc Au and rhombohedral Sb.", "Our list of phases has no other structure of this formula, so none was compared."], "values": {"formation_energy_eV_per_atom": -0.652, "energy_above_hull_meV_per_atom": 112, "cohesive_energy_eV_per_atom": 3.45, "band_gap_eV": 0.0, "states_at_fermi_level_per_eV_per_atom": 0.45, "unenhanced_sommerfeld_coefficient_mJ_per_K2_per_mol_of_atoms": 1.05, "density_g_per_cm3": 10.34, "volume_Å3_per_atom": 24.22, "magnetic_order": "none", "formation_energy_with_spin_orbit_eV_per_atom": -0.651, "band_gap_with_spin_orbit_eV": 0.0, "states_at_fermi_level_with_spin_orbit_per_eV_per_atom": 0.44, "dimensions_of_bonding": 3, "is_polar": false, "nearest_neighbours_Å": {"Au–Au": 2.83, "Au–Sb": 2.93, "Sr–Au": 3.25}, "neighbours": {"Sr": "10 Au (4 at 3.25, 4 at 3.48 and 2 at 3.85 Å), 3 Sb (1 at 3.34 and 2 at 3.35 Å) and 2 Sr at 4.00 Å", "Au": "2 Au at 2.83 Å, 3 Sb (1 at 2.93 and 2 at 2.94 Å) and 5 Sr (2 at 3.25, 2 at 3.48 and 1 at 3.85 Å)", "Sb": "6 Au (2 at 2.93 and 4 at 2.94 Å) and 3 Sr (1 at 3.34 and 2 at 3.35 Å)"}, "lowest_mixture_of_other_formulas": [{"formula": "SrAuSb", "space_group": "P6_3/mmc", "share_of_atoms": 0.75, "formation_energy_eV_per_atom": -1.019}, {"formula": "Au", "share_of_atoms": 0.25}], "energy_above_that_mixture_meV_per_atom": 112}, "structure": {"cell": {"a": 4.613, "b": 11.528, "c": 7.288}, "sites": [["Sr", "4c", 0, 0.0718, 0.25], ["Au", "8f", 0, 0.3826, 0.0558], ["Sb", "4c", 0, 0.782, 0.25]], "relaxed_in": "r²SCAN", "before_relaxation": {"source": "a calculated one from the Alexandria database", "space_group": "Cmcm", "cell": {"a": 4.651, "b": 11.564, "c": 7.39}, "sites": [["Sr", "4c", 0, 0.0723, 0.25], ["Au", "8f", 0, 0.3811, 0.0549], ["Sb", "4c", 0, 0.7833, 0.25]]}}, "notes_on_the_results": {"notes": ["No lower state came from starting with parallel or opposed spins."]}, "run_times": {"relaxation_and_ground_state": ["The learned potential PET-MAD, first guess at the structure, which DFT may not use (8 atoms): 11 s on 4 vCPUs (Intel Xeon).", "r²SCAN single point, 8 runs (8 atoms): from 6 s (162 k-points, light settings) to 21 s (162 k-points, spin-polarised, light settings) on 4 vCPUs (AMD EPYC), summing to 1.7 min.", "r²SCAN single point, 4 runs (16 atoms, 96 k-points, spin-polarised, light settings): 19 to 21 s each on 16 vCPUs (AMD EPYC), summing to 81 s.", "r²SCAN relaxation, 2 runs (8 atoms): 11 s (192 k-points, 5 steps) and 11 s (540 k-points, 4 steps) on 16 vCPUs (AMD EPYC).", "r²SCAN single point with band energies (8 atoms, 240 k-points, bands at 208 k-points): 14 s on 16 vCPUs (AMD EPYC).", "r²SCAN single point with density of states (8 atoms, 108 k-points, 864-point k-mesh for the density of states): 10 s on 16 vCPUs (AMD EPYC).", "r²SCAN+SOC single point with density of states (8 atoms, 108 k-points, 864-point k-mesh for the density of states): 29 s on 16 vCPUs (AMD EPYC).", "Together these used 49 vCPU-minutes."]}}